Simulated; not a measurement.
{"formula": "SrAg2IrBr8", "space_group": "P2/m", "property": "relaxed structure and formation energy", "method": {"name": "r²SCAN+rVV10", "program": "dft", "known_error": "On layered crystals in our tests, it missed measured formation enthalpies by 0.08 eV per atom and volumes by 1.9% on average. Its competing phases and elements may have used any of our builds. Put on one zero, their energies agreed within 0.13 meV per atom in nine of ten, but about one magnetic run in fifty ended in another state."}, "notes": ["The values with spin–orbit coupling rest on a further run, with no atom moved. All the others leave it out.", "The hull is built from a list of measured and predicted phases of these elements, in the same method. Most of those were relaxed by a learned potential and then loosely by DFT, which in a few left the potential's cell as it was.", "In our tests the cohesive energies of 22 transition metals missed by 0.4 eV per atom on average, and a compound carries its elements' errors in proportion.", "The states at the Fermi level are averaged over about 0.1 eV.", "A label such as Br1 counts that element's sites, in the structure's order.", "Our list of phases has no other structure of this formula, so none was compared."], "caution": "Some of these results are doubtful; see the notes after them.", "structure": {"cell": {"a": 6.36, "b": 8.276, "c": 6.856, "beta": 111.42}, "sites": [["Ag", "2i", 0, 0.245, 0], ["Sr", "1c", 0, 0, 0.5], ["Ir", "1f", 0, 0.5, 0.5], ["Br", "2m", 0.2761, 0, 0.221], ["Br", "2n", 0.2207, 0.5, 0.2715], ["Br", "4o", 0.2614, 0.2936, 0.7313]], "relaxed_in": "r²SCAN+rVV10", "before_relaxation": {"source": "a calculated one from the Alexandria database", "space_group": "P2/m", "cell": {"a": 6.908, "b": 8.323, "c": 7.096, "beta": 110.51}, "sites": [["Ag", "2i", 0, 0.243, 0], ["Sr", "1c", 0, 0, 0.5], ["Ir", "1f", 0, 0.5, 0.5], ["Br", "2m", 0.2505, 0, 0.2203], ["Br", "2n", 0.1947, 0.5, 0.2666], ["Br", "4o", 0.2441, 0.2934, 0.7205]]}}, "values": {"formation_energy_eV_per_atom": -0.858, "energy_above_hull_meV_per_atom": 31, "cohesive_energy_eV_per_atom": 3.17, "band_gap_eV": 0.0, "states_at_fermi_level_per_eV_per_atom": 0.59, "unenhanced_sommerfeld_coefficient_mJ_per_K2_per_mol_of_atoms": 1.39, "density_g_per_cm3": 5.61, "volume_Å3_per_atom": 28.0, "magnetic_order": "none", "list_of_orders": [{"order": "parallel spins", "energy_meV_per_magnetic_atom": -1.2}, {"order": "no moments", "energy_meV_per_magnetic_atom": 0}], "formation_energy_with_spin_orbit_eV_per_atom": -0.858, "band_gap_with_spin_orbit_eV": 0.0, "states_at_fermi_level_with_spin_orbit_per_eV_per_atom": 0.63, "dimensions_of_bonding": 2, "is_polar": false, "nearest_neighbours_Å": {"Ir–Br": 2.46, "Ag–Br": 2.75, "Sr–Br": 3.03}, "neighbours": {"Ag": "6 Br (2 at 2.75, 2 at 2.82 and 2 at 2.93 Å) [AgBr₆ octahedron, angles 75 to 99°]", "Sr": "6 Br (2 at 3.03 and 4 at 3.04 Å) [SrBr₆ octahedron, angles 74 to 106°]", "Ir": "6 Br (2 at 2.46 and 4 at 2.50 Å) [IrBr₆ octahedron, angles 86 to 94°]", "Br1": "2 Ag at 2.75 Å (95° apart) and 1 Sr at 3.03 Å", "Br2": "1 Ir at 2.46 Å and 2 Ag at 2.82 Å", "Br3": "1 Ir at 2.50 Å, 1 Ag at 2.93 Å and 1 Sr at 3.04 Å"}, "shortest_distances_of_other_pairs_Å": {"Ag–Sr": 3.98}, "lowest_mixture_of_other_formulas": [{"formula": "Ag3Br4", "space_group": "C2/m", "share_of_atoms": 0.389, "formation_energy_eV_per_atom": -0.397, "structure_is_by_analogy": true}, {"formula": "IrBr3", "space_group": "C2/m", "share_of_atoms": 0.333, "formation_energy_eV_per_atom": -0.386, "structure_is_from": "the Materials Project"}, {"formula": "SrBr2", "space_group": "P4/n", "share_of_atoms": 0.25, "formation_energy_eV_per_atom": -2.424, "structure_is_from": "the Materials Project"}, {"formula": "Br2", "share_of_atoms": 0.028}], "energy_above_that_mixture_meV_per_atom": 31}, "notes_on_the_results": {"notes": ["DFT reaches this structure both by itself and after a learned potential has taken the relaxation's first steps. No distortion of lower symmetry was looked for, except any that an order of spins or orbitals brings, so the crystal may be unstable against one.", "Through its 6 Br, Ag shares edges with 2 Ag, 2 Sr and 2 Ir. Through its 6 Br, Sr shares edges with 4 Ag and 2 Ir. Through its 6 Br, Ir shares edges with 4 Ag and 2 Sr.", "The strongest bonds, judged by their lengths, form layers, and the shortest contact between those is Br–Br at 3.72 Å.", "The formation energy is relative to fcc Ag, fcc Sr (ferromagnetic in r²SCAN+rVV10, unlike the real metal; the moments lower that metal by about 8 meV per Sr atom), fcc Ir and solid Br₂.", "This is the lowest state found from seven collinear starts. The list's distances and energies, per Ag or Ir atom, are from rougher runs with fewer k-points, on the structure relaxed from parallel spins. With the two compared states relaxed and with the full k-points, the lowest of them loses its moments.", "Its Fermi level lies about 0.2 eV below a gap of about 1.8 eV, with 1 hole between them for every 12 atoms.", "In our runs, under 1% of the halogen-rich crystals that began from a measured structure were metals without moments. So the real crystal may distort, split its valences or take moments, and have a gap, though HSE06 seldom opened one in such a metal's own structure."]}, "run_times": {"relaxation_and_ground_state": ["The learned potential PET-MAD, first guess at the structure, which DFT may not use (12 atoms): 11 s on 4 vCPUs (AMD EPYC).", "r²SCAN+rVV10 single point, 8 runs (12 atoms): from 12 s (60 k-points, light settings) to 52 s (36 k-points, spin-polarised) on 4 vCPUs (Intel Xeon), summing to 3.4 min.", "r²SCAN+rVV10 single point, 13 runs (spin-polarised, light settings): from 7 s (12 atoms, 60 k-points) to 48 s (24 atoms, 36 k-points) on 16 vCPUs, summing to 4.4 min.", "r²SCAN+rVV10 relaxation, 8 runs (12 atoms): from 13 s (48 k-points, 4 steps) to 92 s (120 k-points, spin-polarised, 8 steps) on 16 vCPUs, summing to 5.5 min.", "r²SCAN+rVV10 single point with band energies (12 atoms, 144 k-points, bands at 207 k-points): 25 s on 16 vCPUs (Intel Xeon).", "r²SCAN+rVV10 single point with density of states (12 atoms, 60 k-points, 480-point k-mesh for the density of states): 15 s on 16 vCPUs (Intel Xeon).", "r²SCAN+rVV10+SOC single point with density of states (12 atoms, 60 k-points, 480-point k-mesh for the density of states): 57 s on 16 vCPUs (Intel Xeon).", "Together these used 3.3 vCPU-hours."]}}